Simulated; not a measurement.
{"formula": "BiCu3S3", "space_group": "P2_12_12_1", "property": "the optical frequencies, with the atoms that move in each", "method": {"name": "lattice dynamics at Γ, starting from the crystal as relaxed in RPBE", "program": "our DFT code", "run_in": "RPBE", "as_run": ["Our DFT code calculated the vibrations at Γ by perturbation theory in RPBE, for the relaxed crystal."], "in_general": "The harmonic frequencies at the zone centre of the primitive cell are calculated in the ground state's own method and magnetic order, for a metal or an insulator. They leave out the longitudinal shift, anharmonicity and the rest of the zone, so they can't show that a crystal is stable. Against 15 or more crystals' measurements, r²SCAN's and HSE06's highest frequency was typically 2 or 3% off, more if soft. Our DFT code gives the force constants, or VASP the forces on displaced atoms, from which our own scripts take them. The scripts impose the crystal's symmetry and the acoustic sum rule, and find the modes."}, "notes": ["Our DFT code calculated the vibrations at Γ by perturbation theory in RPBE, for the relaxed crystal."], "structure": {"cell": {"a": 6.882, "b": 8.379, "c": 10.415}, "sites": [["Bi", "4a", 0.1349, 0.2221, 0.2677], ["Cu", "4a", 0.0197, 0.5703, 0.5408], ["Cu", "4a", 0.083, 0.1807, 0.5937], ["Cu", "4a", 0.1493, 0.3528, 0.9056], ["S", "4a", 0.0777, 0.8059, 0.4309], ["S", "4a", 0.0903, 0.8385, 0.052], ["S", "4a", 0.1005, 0.551, 0.7575]], "relaxed_in": "RPBE", "starting_structure": "a measured one from the Crystallography Open Database"}, "values": {"lowest_optical_vibration_at_Γ_in_cm⁻¹": 22, "highest_vibration_at_Γ_without_the_longitudinal_shift_in_cm⁻¹": 310}, "notes_on_the_results": {"notes": ["Optical vibrations at Γ in cm⁻¹, each with the element that has the largest share of its kinetic energy: 22 (52% Bi), 26 (58% Cu), 32 (66% Cu), 36 (45% Bi), 37 (62% Cu), 42 (53% Cu), 44 (69% Bi), 44 (70% Bi), 46 (67% Cu), 46 (61% Bi), 48 (61% Bi), 48 (53% Bi), 49 (62% Bi), 52 (71% Cu), 53 (52% Cu), 55 (59% Cu), 57 (77% Cu), 59 (74% Cu), 63 (80% Cu), 64 (83% Cu), 64 (83% Cu), 65 (65% Cu), 66 (68% Cu), 67 (45% Bi), 70 (93% Cu), 72 (63% Cu), 72 (67% Cu), 77 (77% Cu), 83 (76% Cu), 84 (86% Cu), 90 (91% Cu), 95 (90% Cu), 96 (94% Cu), 97 (86% Cu), 98 (79% Cu), 108 (85% Cu), 111 (93% Cu), 112 (70% Cu), 113 (66% Cu), 117 (91% Cu), 124 (89% Cu), 132 (84% Cu), 134 (87% Cu), 138 (88% Cu), 138 (90% Cu), 205 (74% S), 210 (77% S), 218 (82% S), 221 (76% S), 224 (72% S), 225 (82% S), 226 (84% S), 228 (79% S), 229 (85% S), 236 (83% S), 237 (74% S), 238 (77% S), 241 (81% S), 242 (81% S), 244 (77% S), 254 (89% S), 255 (88% S), 257 (87% S), 258 (86% S), 266 (91% S), 266 (85% S), 267 (88% S), 271 (87% S), 274 (86% S), 276 (88% S), 276 (94% S), 280 (91% S), 284 (91% S), 286 (87% S), 286 (94% S), 294 (92% S), 294 (85% S), 299 (88% S), 301 (88% S), 308 (89% S), 310 (91% S). In a polar crystal these are the transverse frequencies.", "Each element's frequency in cm⁻¹, if one of its atoms moved in every primitive cell, all in step, with the other atoms held, as a root mean square over sites and directions: Bi 93, Cu 119 and S 242. The root mean square of all the frequencies at Γ, with the three acoustic ones as zero, is 180 cm⁻¹."]}, "run_times": {"this_calculation": ["Our DFT code, RPBE DFPT Γ-point phonons with their ground state, 2 runs (28 atoms): 6.7 min (54 k-points) and 9.3 min (144 k-points) on 16 vCPUs (AMD EPYC)."]}}